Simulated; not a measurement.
{"formula": "PbTiO3", "space_group": "P4mm", "property": "the gap and the moments in HISS, a hybrid with two range separations", "method": {"name": "a middle-range hybrid, starting from the crystal as relaxed in r²SCAN", "program": "dft", "run_in": "HISS", "in_general": "HISS has exact exchange only at middle range (Lucero et al., 2012). Spin–orbit coupling and zero-point motion are left out. Allowing for those, in our tests it usually beat HSE06 in main-group semiconductors above 1.5 eV (tetrahedral ones mostly within 0.3), copper and silver halides, and wide-gap ionic crystals, though there it stays too narrow. Narrower gaps were too wide, and transition-metal oxides' by up to 3 eV. The DFT code gives the levels and the moments, and our own scripts find the band edges among them.", "caveats": ["Spin–orbit coupling, which is left out, may narrow this gap. In our tests on 186 insulators with lead, pooled over methods from PBE and r²SCAN to hybrids and G₀W₀, it took 0.3 eV off the gap in the median, and up to 1.4.", "The authors of HISS fitted its three parameters partly to the band gaps of a small set of solids, and this crystal may have been among them."]}, "notes": ["The DFT code calculated the crystal as relaxed in r²SCAN, with no atom moved, in HISS, which has exact exchange only at middle range, on PBE: at most 36%, where two electrons are 0.8 Å apart, and none where they meet or are far apart."], "values": {"band_gap_by_HISS_in_eV": 3.64, "excess_of_the_least_direct_gap_over_the_band_gap_by_HISS_in_eV": 0.88}, "structure": {"cell": {"a": 3.842, "c": 4.486}, "sites": [["Pb", "1a", 0, 0, 0], ["Ti", "1b", 0.5, 0.5, 0.4515], ["O", "1b", 0.5, 0.5, 0.8397], ["O", "2c", 0.5, 0, 0.3486]], "relaxed_in": "r²SCAN", "starting_structure": "a measured one from the Crystallography Open Database"}, "notes_on_the_results": {"notes": ["Band gap (HISS): 3.64 eV, indirect, from X to Z. The least direct gap is 4.51 eV, at X. Spin–orbit coupling, which is left out, may narrow this gap. In our tests on 186 insulators with lead, pooled over methods from PBE and r²SCAN to hybrids and G₀W₀, it took 0.3 eV off the gap in the median, and up to 1.4. r²SCAN's own gap is 2.15 eV, and its least direct gap is 3.15 eV."]}, "run_times": {"this_calculation": ["HISS single point with band energies (5 atoms, 180 k-points, bands at 2 k-points): 19 s on 16 vCPUs (AMD EPYC)."]}}